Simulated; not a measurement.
{"formula": "Y5MgRu4", "space_group": "P4/mmm", "property": "Bader charges", "method": {"name": "r²SCAN, with Bader's analysis of the density", "program": "our DFT code", "known_error": "In our tests on over 100 crystals, our DFT code's and VASP's mean charges of an element differed by 0.01 e in the median, and by about 0.3 e at most, in perchlorates, where our DFT code's match a calculation with all the electrons."}, "notes": ["Sites are numbered by element in the order of the structure's list, and are given only where an element's atoms differ by 0.05 e or more.", "A Bader charge is not an oxidation state: in a salt it's usually smaller, and in an alloy it also counts how the atoms share the space.", "Our own script averages the atoms' charges, and gives any maximum of the density on a bond between two like atoms of a non-metal or metalloid to those atoms.", "Electrons between the atoms, as in an electride, count as an atom's unless the density has a maximum there."], "values": {"mean_charges_e": {"Y": 1.44, "Mg": -0.33, "Ru": -1.72}, "charges_of_unlike_sites_e": {"Y1": 1.52, "Y2": 1.52, "Y3": 1.34, "Ru1": -1.55, "Ru2": -1.89}, "mean_basin_volumes_Å3": {"Y": 15.8, "Mg": 28.1, "Ru": 26.6}}, "structure": {"cell": {"a": 3.416, "c": 18.303}, "sites": [["Y", "1a", 0, 0, 0], ["Y", "2g", 0, 0, 0.1837], ["Y", "2g", 0, 0, 0.3656], ["Mg", "1d", 0.5, 0.5, 0.5], ["Ru", "2h", 0.5, 0.5, 0.0929], ["Ru", "2h", 0.5, 0.5, 0.281]], "relaxed_in": "r²SCAN", "starting_structure": "a calculated one from the Alexandria database"}, "ground_state": {"method": "r²SCAN", "program": "our DFT code", "energy_above_hull_meV_per_atom": 13, "magnetic_order": "none"}, "run_times": {"this_property": ["Our DFT code, r²SCAN single point with Bader charges (10 atoms, 400 k-points): 34 s on 4 vCPUs (AMD EPYC)."]}}